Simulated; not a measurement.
{"material": "amorphous Zn₃₀Ga₂₉In₂₂Zr₁₉ oxide", "nominal_atomic_percent": {"Ga": 11.86, "In": 9.0, "O": 59.1, "Zn": 12.27, "Zr": 7.77}, "how_its_cells_were_made": "The learned potential PET-MAD-S 1.6 cooled 6 melts of about 99 atoms (starting temperature 3400 to 4000 K) at 74 to 87 K/ps, with its pressure corrected to DFT's, to 45% of their starting temperature, and then to 300 K in a few ps. VASP, in r²SCAN+rVV10 without spin, then relaxed each glass's atoms and volume at 0 K. Springs kept the hot anions from pairing. So fast a quench leaves more disorder than a real glass has, and the composition may really crystallise or unmix.", "cell": "Number 5 of 6. One cell's values scatter about the glass's.", "atoms_in_the_cell": {"Ga": 11, "In": 9, "O": 58, "Zn": 12, "Zr": 8}, "structure": {"method": "A learned potential's quench, last relaxed in r²SCAN+rVV10 by our DFT code.", "cubic_cell_side_angstrom": 10.82, "positions_angstrom": {"Ga": [[0.37, 0.54, 6.87], [0.65, 6.29, 10.46], [8.64, 0.92, 9.93], [3.95, 9.87, 7.58], [3.47, 0.92, 1.63], [1.06, 5.44, 6.09], [9.01, 7.23, 1.65], [7.66, 1.04, 2.12], [9.82, 10.23, 2.61], [4.24, 5.36, 2.73], [7.33, 9.13, 4.14]], "In": [[7.95, 10.25, 7.38], [6.36, 6.44, 10.74], [5.25, 4.14, 5.37], [4.34, 8.78, 2.34], [0.45, 3.18, 8.7], [3.9, 7.08, 5.22], [5.83, 10.06, 10.33], [9.3, 4.28, 3.69], [1.13, 8.05, 7.73]], "O": [[5.13, 5.06, 0.88], [3.32, 0.32, 3.38], [2.45, 6.07, 9.95], [7.51, 1.4, 8.53], [8.27, 5.61, 4.82], [4.61, 8.38, 6.79], [0.12, 6.57, 1.45], [2.48, 6.52, 6.86], [5.78, 4.42, 3.39], [9.49, 3.57, 7.52], [8.31, 5.43, 1.93], [1.7, 2.53, 2.85], [5.0, 6.96, 3.22], [0.58, 4.68, 4.41], [1.51, 3.81, 6.82], [2.64, 8.39, 1.23], [9.4, 0.72, 6.54], [1.57, 3.25, 10.55], [5.38, 6.3, 8.8], [10.38, 3.84, 1.87], [1.17, 1.29, 5.35], [7.76, 8.66, 5.9], [4.04, 2.45, 5.1], [6.58, 9.17, 8.57], [2.7, 5.13, 1.76], [4.72, 10.51, 1.17], [6.29, 3.31, 7.02], [5.57, 9.56, 3.99], [3.59, 10.73, 6.01], [2.69, 9.17, 8.83], [8.42, 2.72, 4.62], [8.23, 10.56, 3.42], [7.63, 2.76, 1.32], [0.52, 9.69, 3.4], [7.53, 0.16, 0.41], [8.13, 6.7, 7.74], [5.17, 8.13, 0.21], [5.61, 6.09, 5.98], [0.95, 9.65, 6.45], [6.09, 1.46, 3.07], [4.11, 3.93, 8.96], [4.51, 0.33, 8.84], [9.81, 2.32, 10.34], [2.79, 8.4, 4.15], [10.36, 4.94, 9.82], [0.2, 7.81, 9.55], [8.22, 7.32, 10.79], [3.34, 5.0, 4.55], [1.09, 1.19, 8.41], [7.89, 7.79, 3.04], [9.77, 1.07, 1.87], [7.47, 4.65, 9.82], [4.13, 2.54, 1.07], [6.51, 0.71, 6.16], [9.35, 10.26, 9.04], [10.72, 6.74, 6.58], [1.91, 0.61, 0.63], [9.88, 8.94, 1.29]], "Zn": [[1.01, 5.13, 2.52], [5.64, 1.55, 7.86], [5.81, 3.12, 1.94], [5.99, 4.31, 8.66], [2.22, 0.16, 9.61], [3.3, 7.89, 10.35], [3.48, 5.64, 8.24], [9.36, 8.72, 10.1], [0.94, 8.45, 1.86], [8.94, 6.96, 5.94], [6.91, 6.13, 3.5], [8.98, 5.23, 8.43]], "Zr": [[3.38, 4.13, 0.04], [2.03, 10.15, 4.68], [2.08, 2.98, 4.78], [0.57, 2.1, 1.23], [8.8, 4.07, 0.42], [6.33, 7.43, 7.41], [5.11, 0.65, 4.64], [8.21, 2.4, 6.51]]}}, "density": {"method": "The volume that VASP's r²SCAN+rVV10 gave after the learned potential's quench.", "known_error": "It was 4% from the measured density (root mean square) in 45 oxide glasses and dense films.", "g_per_cm3": 5.56}, "thermal_conductivity": {"method": "Calculated by the harmonic theory of Allen and Feldman, in r²SCAN+rVV10 without spin, by our plane-wave PAW DFT code. That relaxed the cell's atoms again at its volume, to 0.003 eV/Å, and found its force constants by perturbation theory, at 500 eV and Γ. They were interpolated to 4×4×4 wavevectors, with the long-ranged forces of the Born charges. A mode's diffusivity sums its couplings to the others by the heat flux, and we gave that sum's delta function a Gaussian's standard deviation of 1 meV, which is four spacings of the lower half of the modes. The modes have Bose–Einstein statistics, and the structure is frozen at every temperature. Anharmonicity, the long free paths of sound waves, any electrons' heat and a film's interfaces are left out.", "known_error": "It usually reads low, and it failed its check on films. For about 55 bulk oxide glasses at room temperature, it gave a median 0.8 of the measured value, and 0.65 to 1.1 for eight in ten. About a quarter of those were measured as diffusivities, which we multiplied by our own heat capacities. For 19 oxide and nitride films the median was 0.8 too, but that range was 0.5 to 1.6, and it predicted the changes between one laboratory's films no better than assuming none. In–Zn and In–Ga–Zn oxides read 0.45 to 0.75, and no oxide of Hf or Zr could be checked. Other temperatures are nearly unchecked, and the cold values can be much lower still, as Si₃N₄'s was at 100 K.", "at_300_k_w_per_m_k": 0.808, "along_x_y_and_z_at_300_k_w_per_m_k": [0.83, 0.822, 0.772], "by_temperature_w_per_m_k": {"100 K": 0.447, "150 K": 0.594, "200 K": 0.693, "250 K": 0.761, "300 K": 0.808, "400 K": 0.866, "500 K": 0.897, "600 K": 0.916}}, "dielectric_response": {"method": "Perturbation theory in r²SCAN+rVV10 by our DFT code, on a shifted 2×2×2 mesh, with the ions' part from the harmonic modes at Γ. One soft mode can dominate that part in a cell.", "known_error": "These weren't themselves checked against measurements. In 356 oxide cells both constants were a median 2% above those of a method in VASP, whose static constant erred by about 25% against measured oxides. That one was 1.6 to 1.8 times too high for five of nine films with much La or Zr, and only 0.4 to 0.6 of the four highest measured constants, those of Nb₂O₅, SrTa₂O₆, LaLuO₃ and a bismuth borate.", "electronic_dielectric_constant": 4.0, "static_dielectric_constant": 16.0, "mean_born_charges_e": {"Ga": 2.95, "In": 3.27, "O": -2.21, "Zn": 2.14, "Zr": 5.06}}, "run_times": ["r²SCAN+rVV10 relaxation, perturbation theory with a field and Allen–Feldman sums in our DFT code (98 atoms): 631 s on 16 vCPUs (AMD EPYC)."]}